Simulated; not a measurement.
{"formula": "Y3BiO7", "space_group": "Cmcm", "property": "spin–orbit splittings at the band edges", "method": {"name": "r²SCAN with spin–orbit coupling", "program": "dft", "known_error": "In our tests on 11 semiconductors with no atom heavier than tellurium, r²SCAN's split-off energies were typically 5% under the measured ones (in Carrier and Wei, arXiv:cond-mat/0403409), while its gaps are usually too narrow, and its spin splittings have had only one test against measurement (Sakano et al., arXiv:1205.3005)."}, "notes": ["The bands, and so the gap, were made self-consistent with spin–orbit coupling, with no atom moved.", "The crystal has an inversion, which with time reversal keeps every level twofold, so no band's spins are split.", "Coordinates of k are in the reciprocal axes of the conventional cell.", "The remaining notes are on the crystal's structure and ground state.", "The gap in r²SCAN is typically 20 to 30% too narrow, by our tests."], "caution": "The crystal's structure or ground state is in some doubt; see the notes after the results.", "structure": {"cell": {"a": 7.518, "b": 10.638, "c": 7.605}, "sites": [["Y", "4a", 0, 0, 0], ["Y", "8g", 0.2339, 0.2644, 0.25], ["Bi", "4b", 0, 0.5, 0], ["O", "4c", 0, 0.1372, 0.25], ["O", "4c", 0, 0.4169, 0.25], ["O", "4c", 0, 0.8689, 0.25], ["O", "16h", 0.2073, 0.3736, 0.53]], "relaxed_in": "r²SCAN", "starting_structure": "a calculated one from the Alexandria database"}, "values": {"r²SCAN_gap_without_the_coupling_eV": 1.92, "r²SCAN_gap_with_the_coupling_eV": 1.95, "valence_top_at": "zone-boundary point k = (0, 1, 0)", "conduction_bottom_at": "Γ", "valence_spin_splitting_meV": 0, "valence_spin_splitting_coefficient_α_eV_Å": 0, "conduction_spin_splitting_meV": 0, "conduction_spin_splitting_coefficient_α_eV_Å": 0}, "ground_state": {"method": "r²SCAN", "program": "dft", "energy_above_hull_meV_per_atom": 11, "magnetic_order": "none"}, "notes_on_the_results": {"notes": ["Without the coupling, neither edge is a threefold level that lies clear of the other bands, so no split-off energy is given.", "The remaining notes are on the crystal's structure and ground state.", "The crystal lies 11 meV per atom above another structure of this formula, one built by analogy with a form of Tb₃SbO₇, in space group P-1."]}, "run_times": {"this_property": ["r²SCAN+SOC single point with band energies (22 atoms, 36 k-points, with a search for the band edges over many further k-points): 19 s on 16 vCPUs (AMD EPYC)."]}}